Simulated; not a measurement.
{"formula": "LaY2Pt", "space_group": "Pnma", "property": "relaxed structure and formation energy", "method": {"name": "r²SCAN", "program": "dft", "known_error": "On alloys and other crystals with few anions or none in our tests, it missed measured formation enthalpies by 0.05 eV per atom and volumes by 1.5% on average. Its competing phases and elements may have used any of our builds. Put on one zero, their energies agreed within 0.13 meV per atom in nine of ten, but about one magnetic run in fifty ended in another state."}, "notes": ["A learned potential took the relaxation's first steps, and DFT finished it. No distortion of lower symmetry was looked for, except any that an order of spins or orbitals brings, so the crystal may be unstable against one.", "The values with spin–orbit coupling rest on a further run, with no atom moved and the spins started along c. All the others leave it out.", "The hull is built from a list of measured and predicted phases of these elements, in the same method. Most of those were relaxed by a learned potential and then loosely by DFT, which in a few left the potential's cell as it was.", "In our tests the cohesive energies of 22 transition metals missed by 0.4 eV per atom on average, and a compound carries its elements' errors in proportion.", "The states at the Fermi level are averaged over about 0.1 eV.", "The formation energy is relative to double hcp La, hcp Y (ferromagnetic in r²SCAN, unlike the real metal; the moments lower that metal by about 40 meV per Y atom) and fcc Pt.", "Our list of phases has no other structure of this formula, so none was compared."], "caution": "Some of these results are doubtful; see the notes after them.", "structure": {"cell": {"a": 7.187, "b": 10.037, "c": 6.588}, "sites": [["La", "4c", 0.0325, 0.25, 0.1373], ["Y", "8d", 0.1696, 0.0654, 0.6769], ["Pt", "4c", 0.3815, 0.25, 0.9296]], "relaxed_in": "r²SCAN", "before_relaxation": {"source": "a calculated one from the Alexandria database", "space_group": "Pnma", "cell": {"a": 7.223, "b": 9.775, "c": 6.633}, "sites": [["La", "4c", 0.0264, 0.25, 0.1377], ["Y", "8d", 0.1746, 0.0634, 0.6721], ["Pt", "4c", 0.3813, 0.25, 0.9324]]}}, "values": {"formation_energy_eV_per_atom": -0.725, "energy_above_hull_meV_per_atom": 23, "cohesive_energy_eV_per_atom": 5.19, "band_gap_eV": 0.0, "states_at_fermi_level_per_eV_per_atom": 0.8, "unenhanced_sommerfeld_coefficient_mJ_per_K2_per_mol_of_atoms": 1.89, "density_g_per_cm3": 7.15, "volume_Å3_per_atom": 29.7, "magnetic_order": "ferromagnetic", "kind_of_order_is_decided_in_this_method": true, "net_moment_μB_per_formula_unit": 0.8, "formation_energy_with_spin_orbit_eV_per_atom": -0.718, "band_gap_with_spin_orbit_eV": 0.0, "states_at_fermi_level_with_spin_orbit_per_eV_per_atom": 0.86, "dimensions_of_bonding": 3, "is_polar": false, "nearest_neighbours_Å": {"La–Pt": 2.86, "Y–Pt": 2.87}, "neighbours": {"La": "2 Pt at 2.86 and 3.05 Å (139° apart), 8 Y (4 at 3.69, 2 at 3.81 and 2 at 3.83 Å) and 2 La at 3.89 Å", "Y": "3 Pt (1 at 2.87, 1 at 2.92 and 1 at 3.58 Å, the nearest two 96° apart), 6 Y at 3.62 to 3.73 Å and 4 La (2 at 3.69, 1 at 3.81 and 1 at 3.83 Å)", "Pt": "2 La at 2.86 and 3.05 Å and 6 Y (2 at 2.87, 2 at 2.92 and 2 at 3.58 Å)"}, "lowest_mixture_of_other_formulas": [{"formula": "Y2Pt", "space_group": "Pnma", "share_of_atoms": 0.75, "formation_energy_eV_per_atom": -0.998, "structure_is_from": "the Materials Project"}, {"formula": "La", "share_of_atoms": 0.25}], "energy_above_that_mixture_meV_per_atom": 23}, "notes_on_the_results": {"notes": ["The relaxed crystal is itself among the listed phases, one from Alexandria.", "DFT often gives a metal weak moments that the real one lacks, so this one's may not be real."]}, "run_times": {"relaxation_and_ground_state": ["The learned potential PET-MAD, first guess at the structure, which DFT may not use (16 atoms): 14 s on 4 vCPUs (AMD EPYC).", "r²SCAN single point, 2 runs (16 atoms): 23 s (96 k-points, light settings) and 55 s (24 k-points, spin-polarised) on 4 vCPUs (AMD EPYC).", "r²SCAN single point, 11 runs (16 atoms): from 16 s (200 k-points) to 83 s (96 k-points, spin-polarised, light settings) on 16 vCPUs (AMD EPYC), summing to 8.1 min.", "r²SCAN relaxation, 2 runs (16 atoms, 90 k-points): 17 s (5 steps) and 86 s (spin-polarised, 7 steps) on 16 vCPUs (AMD EPYC).", "r²SCAN single point with band energies (16 atoms, 200 k-points, bands at 110 k-points, spin-polarised): 1.9 min on 16 vCPUs (AMD EPYC).", "r²SCAN single point with density of states (16 atoms, 54 k-points, 432-point k-mesh for the density of states, spin-polarised): 44 s on 16 vCPUs (AMD EPYC).", "r²SCAN+SOC single point with density of states (16 atoms, 54 k-points, 432-point k-mesh for the density of states): 3.1 min on 16 vCPUs (AMD EPYC).", "Together these used 4.2 vCPU-hours."]}}